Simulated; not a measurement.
{"formula": "Ni2Mn3Ti(PO4)6", "space_group": "P1", "property": "band gap", "method": {"name": "HSE06, without phonons or spin–orbit coupling", "program": "dft", "known_error": "In our tests on 44 magnetic insulators of 3d metals, HSE06 missed the measured gap, mostly an edge of absorption, by 0.7 eV on average, and was usually too wide."}, "notes": ["The least direct gap is taken within one spin.", "HSE06's band edges were sought on its k-mesh, at points where the ground state's bands lie at or near their edges, and where its own levels pointed to a narrower gap. So a place that symmetry doesn't fix is usually taken from those bands, and is only rough.", "Coordinates of k are in the reciprocal axes of the conventional cell.", "The remaining notes are on the crystal's structure and ground state.", "r²SCAN+U can choose the wrong magnetic order, or give one to a crystal that really has none.", "With a U, an order of the d orbitals can distort a crystal far more than it really does."], "caution": "The crystal's structure or ground state is in some doubt; see the notes after the results.", "values": {"band_gap_eV": 2.12, "gap_type": "indirect", "valence_top_at": "zone-boundary point k = (0.5, 0, −0.5)", "conduction_bottom_at": "zone-boundary point k = (0, 0, 0.5)", "least_direct_gap_eV": 2.21, "least_direct_gap_at": "near k = (0, 0, 0.33)", "sizes_of_the_largest_moments_within_atomic_spheres_μB": {"Mn": 3.3, "Ni": 1.76}}, "structure": {"cell": {"a": 8.231, "b": 8.434, "c": 8.445, "alpha": 119.89, "beta": 118.56, "gamma": 90.02}, "sites": [["Ni", "1a", 0, 0, 0], ["Ni", "1a", 0.4985, 0.4974, 0.9942], ["Mn", "1a", 0.1394, 0.855, 0.71], ["Mn", "1a", 0.3644, 0.6415, 0.2855], ["Mn", "1a", 0.6426, 0.357, 0.716], ["Ti", "1a", 0.8549, 0.1386, 0.2838], ["P", "1a", 0.0424, 0.2432, 0.7841], ["P", "1a", 0.2534, 0.457, 0.4973], ["P", "1a", 0.4516, 0.9617, 0.2166], ["P", "1a", 0.5467, 0.0445, 0.7933], ["P", "1a", 0.7517, 0.5435, 0.5031], ["P", "1a", 0.955, 0.7414, 0.1953], ["O", "1a", 0.0541, 0.0815, 0.8238], ["O", "1a", 0.0948, 0.257, 0.3239], ["O", "1a", 0.1176, 0.6792, 0.1696], ["O", "1a", 0.1909, 0.6168, 0.6217], ["O", "1a", 0.2396, 0.3974, 0.9391], ["O", "1a", 0.2523, 0.9463, 0.0495], ["O", "1a", 0.3146, 0.4911, 0.3718], ["O", "1a", 0.3835, 0.0091, 0.8205], ["O", "1a", 0.417, 0.4405, 0.681], ["O", "1a", 0.4531, 0.7627, 0.1824], ["O", "1a", 0.5029, 0.1217, 0.444], ["O", "1a", 0.5222, 0.8917, 0.5842], ["O", "1a", 0.5581, 0.2467, 0.8272], ["O", "1a", 0.5902, 0.5491, 0.3127], ["O", "1a", 0.6081, 0.0072, 0.1821], ["O", "1a", 0.6832, 0.501, 0.6206], ["O", "1a", 0.7481, 0.0731, 0.9816], ["O", "1a", 0.7517, 0.5788, 0.0116], ["O", "1a", 0.8272, 0.3852, 0.3957], ["O", "1a", 0.8834, 0.316, 0.8167], ["O", "1a", 0.9113, 0.7412, 0.6838], ["O", "1a", 0.9349, 0.9057, 0.1573], ["O", "1a", 0.9778, 0.7975, 0.4047], ["O", "1a", 0.9825, 0.1638, 0.5498]], "relaxed_in": "r²SCAN+U (U = 2.4 eV on Ni, 1.7 eV on Mn and 1.4 eV on Ti)", "starting_structure": "a calculated one from the Materials Project"}, "ground_state": {"method": "r²SCAN+U", "program": "dft", "energy_above_hull_meV_per_atom": 42, "band_gap_eV": 0.8, "magnetic_order": "ferrimagnetic"}, "notes_on_the_results": {"notes": ["Both edges belong to the majority spin.", "The remaining notes are on the crystal's structure and ground state.", "The crystal's relaxation began in space group R3 with 36 atoms in the primitive cell, and didn't keep that symmetry."]}, "run_times": {"this_property": ["HSE06 single point with band energies (36 atoms, 3×3×3 k-mesh, bands at 10 k-points, spin-polarised): 4.9 min on 32 vCPUs (Intel Xeon)."]}}